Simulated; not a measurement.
{"formula": "CuAuZn2", "space_group": "Pmmn", "property": "Bader charges", "method": {"name": "r²SCAN, with Bader's analysis of the density", "program": "our DFT code", "known_error": "In our tests on over 100 crystals, our DFT code's and VASP's mean charges of an element differed by 0.01 e in the median, and by about 0.3 e at most, in perchlorates, where our DFT code's match a calculation with all the electrons."}, "notes": ["A Bader charge is not an oxidation state: in a salt it's usually smaller, and in an alloy it also counts how the atoms share the space.", "Our own script averages the atoms' charges, and gives any maximum of the density on a bond between two like atoms of a non-metal or metalloid to those atoms.", "Electrons between the atoms, as in an electride, count as an atom's unless the density has a maximum there.", "The values leave out spin–orbit coupling."], "structure": {"origin_choice": 2, "cell": {"a": 4.404, "b": 5.594, "c": 4.577}, "sites": [["Cu", "2a", 0.25, 0.25, 0.192], ["Au", "2b", 0.25, 0.75, 0.1836], ["Zn", "4e", 0.25, 0.5007, 0.6869]], "relaxed_in": "r²SCAN", "starting_structure": "a calculated one from the Alexandria database"}, "values": {"mean_charges_e": {"Cu": 0.06, "Au": -0.86, "Zn": 0.4}, "mean_basin_volumes_Å3": {"Cu": 12.5, "Au": 20.0, "Zn": 11.9}}, "ground_state": {"method": "r²SCAN", "program": "our DFT code", "energy_above_hull_meV_per_atom": 6, "magnetic_order": "none"}, "notes_on_the_results": {"notes": ["The remaining notes are on the crystal's structure and ground state.", "The crystal lies 6 meV per atom above another structure of this formula, one from Alexandria in space group I-4m2."]}, "run_times": {"this_property": ["Our DFT code, r²SCAN single point with Bader charges (8 atoms, 768 k-points): 23 s on 4 vCPUs (AMD EPYC)."]}}